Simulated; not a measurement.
{"property": "formation energy and charge levels of a defect in a 2D semiconductor or insulator", "host": "monolayer h-BN (honeycomb)", "formula": "BN", "defect": "Zn on a site of B beside an adatom of H", "symbol": "Zn_B–H_ad", "series": ["Atoms on a site of B, beside an adatom of H, in monolayer h-BN, with what is put in changing", "Monolayers with Zn on the site of a cation beside H as an adatom, with the host changing"], "method": "Plane-wave PAW DFT in our DFT code, on a free-standing monolayer that repeats only in its plane, with no symmetry and no vibrations. r²SCAN+rVV10 made 105 rough relaxations in a cell of 50 sites at one k-point, from different sites, remade bonds, random moves and net spins, and from the lowest neutral shapes among 120 relaxations in the learned potential PET-MAD and in another. r²SCAN+rVV10 relaxed the lowest few at each charge in the main cell of 162 sites at Γ, and HSE06, which has no dispersion here, relaxed the lowest few of those, and each charge's shape at the next. r²SCAN+rVV10 also tried HSE06's lowest. rev-vdW-DF2 relaxed only r²SCAN+rVV10's lowest, or failing that HSE06's. Each of these three functionals has its own lattice, which is held. Forces were brought under 0.025 eV/Å. The charges from −2 to +2 were tried. The screened hybrid is a single point on HSE06's structure. It is r²SCAN with a share of exact exchange that follows the sheet's calculated screening, from 18% at short range to 100% at long range. Spin–orbit coupling is only in the values that name it, which are single points with any moment along the normal. Each listed charge's lowest state in the main cell was tested by our DFT code's search for lower electronic states. A charged cell is corrected to a lone defect by our own form of the dielectric-slab correction (after Komsa and others, Phys. Rev. X 4, 031044), with r²SCAN+rVV10's static polarisabilities and the far atoms' potentials.", "lab_check_and_known_error": "This kind missed its lab check for levels, sites and ionisation energies, and passed it for the type of doping. The levels were measured by tunnelling in Mo and W dichalcogenides on substrates, while these sheets are free, and are themselves uncertain by 0.1 to 0.35 eV. With spin–orbit shifts added, HSE06's one-electron levels missed 21 measured depths by 0.30 eV on average (14% of the gap, against a mark of 10%), mostly by being shallower, and ordered 87% of clearly different pairs rightly. Its charge transition levels missed 12 by 0.29 eV (15%), the screened hybrid's by 0.27 (14%), and both ordered only 55% rightly. HSE06 had the measured type of doping in 24 of 26 cases, and the site, shape or spin in 10 of 14, some of them measured on thicker crystals, and two hosts' ionisation energies missed by 3% on average. Before doubtful measurements were set aside those were 25 of 29, 10 of 15 and, for three hosts, 6%. No formation energy was checked against a measurement. In r²SCAN+rVV10, and mostly in Mo and W dichalcogenides, a cell about twice as large moved formation energies and levels by 0.02 eV on average (under 1% of the mean energy or gap), though a shallow carrier's can move by 0.2. In that functional VASP repeated 49 formation energies to 0.02 eV on average (0.7% of their mean size), and 99 levels to under 0.01 eV (0.3% of the gap). In 59 cases from across this kind, a search with three times the starts found an HSE06 state that was over 0.1 eV lower (4% of a typical gap) at 10 of 195 charges, by up to 0.85 eV, though at none in a Mo or W dichalcogenide.", "definitions": "A defect counts as named while its guests stay near their sites and no other atom leaves its own by most of a bond. Other defects of the same atoms, such as swaps, weren't searched in full. Charge transition levels are thermodynamic, between the lowest shapes and spins found at each charge, and include the weakly screened energy of charging a sheet in vacuum. Of the band gaps, only the screened hybrid's and G₀W₀'s have that energy too, so a level just beyond another method's edge (a negative depth) can be inside a free sheet's gap. The screened hybrid's depths can be a few tenths of an eV too large, as its gap is mostly wider than G₀W₀'s and lacks spin–orbit coupling. A substrate or a dielectric would narrow the gap, and make donors and acceptors shallower. A carrier spreads over the cell if its mean weight on the outer half of the atoms is over 60% of that on all. A charge that is only such a carrier isn't counted, and a method that doesn't hold a charge has no value for its levels. A defect that is positive at mid-gap acts as a donor, and one that is negative as an acceptor, while a neutral one may still be a deep trap. There two charges are given where a level lies within 0.1 eV, and a neutral defect's spread carrier counts as given up. The screening length is 2π times the in-plane polarisability. One-electron levels are Kohn–Sham eigenvalues above that method's valence band, aligned by the far atoms with no charge correction. They're among the ten bands on either side of the last filled one, less those that spread over the cell. Without spin or spin–orbit coupling each holds two electrons. HSE06's solid reservoirs have r²SCAN+rVV10's cells, which are scaled to its own minimum unless they hold layers, chains or molecules. In a limit that is rich in one of the host's elements, the monolayer sets the other's, and no further compound is considered. A method in which the monolayer is unstable against its elements has no such limits. Heights count from the bent sheet, and nearest atoms are in Å from the defect's middle, with z along the normal. Moments are Hirshfeld's. A small v is a vacancy.", "notes": ["The bottom of this sheet's conduction band is a weakly bound state near the vacuum level, so depths from it are less sure.", "Zn_B–H_ad(+1) bends or strains the whole cell, so its energy depends on the cell's size.", "Zn_B–H_ad(-1) bends or strains the whole cell, so its energy depends on the cell's size.", "Zn_B–H_ad(-2) bends or strains the whole cell, so its energy depends on the cell's size.", "At the charge +2, HSE06 didn't hold a further hole at the defect."], "host_values": {"lattice_constants_Å": {"HSE06": [2.495], "r²SCAN+rVV10": [2.499], "rev-vdW-DF2": [2.509]}, "bonds_in_HSE06_Å": {"B–N": [1.44]}, "band_gap_eV": {"HSE06": 5.67, "screened hybrid": 7.72, "r²SCAN+rVV10": 5.21, "rev-vdW-DF2": 4.36, "r²SCAN+rVV10 with spin–orbit coupling": 5.21, "G₀W₀ from r²SCAN, on HSE06's structure": 7.34}, "valence_band_from_the_vacuum_eV": {"HSE06": -6.57, "screened hybrid": -7.85, "r²SCAN+rVV10": -6.04, "rev-vdW-DF2": -5.97, "r²SCAN+rVV10 with spin–orbit coupling": -6.04}, "static_screening_length_in_r²SCAN+rVV10_Å": 8.6, "formation_energy_eV_per_formula_unit": {"HSE06": -2.67, "r²SCAN+rVV10": -2.69, "rev-vdW-DF2": -2.55}}, "formation_energy_when_neutral_eV": {"caution": "Some of these results are doubtful; see the notes after them.", "from hcp Zn, H₂ gas and α-B": {"HSE06": 5.07, "r²SCAN+rVV10": 5.08, "rev-vdW-DF2": 4.96}, "on the two limits": "They are lower bounds, since a guest's own compounds with the host's elements may form first, which can raise them by several eV.", "B-rich, with Zn from hcp Zn and H from H₂ gas": {"HSE06": 5.07, "r²SCAN+rVV10": 5.08, "rev-vdW-DF2": 4.96}, "N-rich, with Zn from hcp Zn and H from H₂ gas": {"HSE06": 2.4, "r²SCAN+rVV10": 2.39, "rev-vdW-DF2": 2.41}, "notes_on_the_results": {"caution": ["The defect bends or strains the whole cell, so its energies depend on the cell's size, and a substrate would change them."]}}, "energy_to_part_it_into_its_two_neutral_defects_eV": {"HSE06": 4.34, "r²SCAN+rVV10": 4.01, "rev-vdW-DF2": 3.99}, "charge_with_the_Fermi_level_at_mid_gap": {"HSE06": "0", "screened hybrid": "0", "r²SCAN+rVV10": "0", "rev-vdW-DF2": "0"}, "charges_stable_within_the_gap": {"HSE06": [0, -1], "screened hybrid": [1, 0, -1, -2]}, "charge_transition_levels": [{"transition": "(+1/0)", "from_the_vacuum_eV": {"HSE06": -7.04, "screened hybrid": -7.27, "r²SCAN+rVV10": -6.54, "r²SCAN+rVV10 with spin–orbit coupling": -6.54}, "above_the_valence_band_eV": {"HSE06": -0.47, "screened hybrid": 0.57, "r²SCAN+rVV10": -0.5, "r²SCAN+rVV10 with spin–orbit coupling": -0.5}, "below_the_conduction_band_eV": {"HSE06": 6.14, "screened hybrid": 7.15, "r²SCAN+rVV10": 5.71, "r²SCAN+rVV10 with spin–orbit coupling": 5.71}}, {"transition": "(0/-1)", "from_the_vacuum_eV": {"HSE06": -2.34, "screened hybrid": -2.43, "r²SCAN+rVV10": -2.43, "rev-vdW-DF2": -2.63, "r²SCAN+rVV10 with spin–orbit coupling": -2.43}, "above_the_valence_band_eV": {"HSE06": 4.23, "screened hybrid": 5.42, "r²SCAN+rVV10": 3.61, "rev-vdW-DF2": 3.35, "r²SCAN+rVV10 with spin–orbit coupling": 3.61}, "below_the_conduction_band_eV": {"HSE06": 1.44, "screened hybrid": 2.31, "r²SCAN+rVV10": 1.6, "rev-vdW-DF2": 1.02, "r²SCAN+rVV10 with spin–orbit coupling": 1.6}}, {"transition": "(-1/-2)", "from_the_vacuum_eV": {"HSE06": -0.39, "screened hybrid": -0.39, "r²SCAN+rVV10": -0.55, "rev-vdW-DF2": -0.79, "r²SCAN+rVV10 with spin–orbit coupling": -0.55}, "above_the_valence_band_eV": {"HSE06": 6.18, "screened hybrid": 7.45, "r²SCAN+rVV10": 5.49, "rev-vdW-DF2": 5.18, "r²SCAN+rVV10 with spin–orbit coupling": 5.49}, "below_the_conduction_band_eV": {"HSE06": -0.51, "screened hybrid": 0.27, "r²SCAN+rVV10": -0.28, "rev-vdW-DF2": -0.82, "r²SCAN+rVV10 with spin–orbit coupling": -0.28}}], "agreement_of_the_methods": "HSE06, r²SCAN+rVV10 and rev-vdW-DF2 agree on the sign of the formation energy from the elements, and span 0.12 eV, or 2% of the largest. HSE06, screened hybrid, r²SCAN+rVV10 and rev-vdW-DF2 agree on its charge at mid-gap. From the vacuum, the 3 functionals' (+1/0) levels span 0.73 eV, or 13% of HSE06's gap. From the vacuum, the 4 functionals' (0/-1) levels span 0.29 eV, or 5% of HSE06's gap. From the vacuum, the 4 functionals' (-1/-2) levels span 0.40 eV, or 7% of HSE06's gap.", "states": [{"charge": 1, "method": "HSE06", "net_spin_μB": 1, "structure": "One Zn lies 1.16 Å along the normal and 0.09 Å sideways from a site of B, with 3 N at 1.85 (×2) and 2.07 Å. One H lies 0.82 Å along the normal and 0.70 Å sideways from a site of B, with 1 N at 1.01 Å. The sheet bends by 0.6 Å across the cell. The Zn and the H are 2.18 Å apart.", "largest_moments_μB": ["N 0.28", "N 0.24"], "Bader_charges_e": ["Zn +1.20", "H +0.41"], "one_electron_levels_in_the_gap_eV": {"HSE06": ["3.13: up, empty, 70% on Zn, 19% on N, 9% on B", "5.57 (×2): up, empty, 67% on B, 26% on N", "0.23: down, empty, 80% on N, 14% on B, 5% on Zn", "3.17: down, empty, 70% on Zn, 20% on N, 9% on B", "5.56: down, empty, 64% on B, 26% on N, 6% on H", "5.59: down, empty, 70% on B, 25% on N"], "r²SCAN+rVV10 with spin–orbit coupling": ["0.06: empty", "3.08 (×2): empty", "5.08 (×2): empty", "5.13 (×2): empty"]}, "charge_correction_eV": 0.91, "nearest_atoms": ["Zn -0.15 0.08 1.69", "H 0.38 -0.22 -0.40", "N 1.09 -0.63 0.19", "N -0.19 1.80 0.99", "N -1.65 -0.74 0.99", "B 2.33 0.15 0.23", "B 1.03 -2.09 0.23", "B -1.52 -2.09 0.49", "B 1.04 2.36 0.50", "B -1.48 2.35 0.69", "B -2.78 0.11 0.69", "N 2.26 1.58 0.30", "N -0.24 -2.75 0.30", "N -2.72 1.57 0.66"]}, {"charge": 0, "method": "HSE06", "net_spin_μB": 0, "structure": "One Zn lies 1.09 Å along the normal and 0.07 Å sideways from a site of B, with 3 N at 1.83 (×2) and 2.12 Å. One H lies 0.85 Å along the normal and 0.64 Å sideways from a site of B, with 1 N at 1.01 Å. The sheet bends by 0.8 Å across the cell. The Zn and the H are 2.14 Å apart.", "Bader_charges_e": ["Zn +1.15", "H +0.42"], "one_electron_levels_in_the_gap_eV": {"HSE06": ["0.05: filled, 88% on N, 11% on B", "0.16: filled, 83% on N, 13% on B", "4.20: empty, 65% on Zn, 22% on N, 11% on B"], "r²SCAN+rVV10 with spin–orbit coupling": ["0.06 (×2): filled", "0.24 (×2): filled", "3.53 (×2): empty"]}, "nearest_atoms": ["Zn -0.14 0.08 1.68", "H 0.35 -0.20 -0.38", "N 1.11 -0.64 0.13", "N -0.13 1.82 1.11", "N -1.64 -0.80 1.11", "B 1.03 -2.09 0.23", "B 2.33 0.15 0.23", "B -1.53 -2.10 0.57", "B 1.05 2.37 0.57", "B -2.74 0.06 0.81", "B -1.42 2.34 0.81", "N -0.23 -2.77 0.34", "N 2.28 1.58 0.34", "N -2.67 1.54 0.79"]}, {"charge": -1, "method": "HSE06", "net_spin_μB": 1, "structure": "One Zn lies 1.62 Å along the normal from a site of B, with 2 N at 1.98 Å. From it, that site's other neighbours are 1 N at 2.62 Å. One H lies 0.48 Å along the normal and 0.51 Å sideways from a site of B, with 1 N at 1.01 Å. The sheet bends by 0.7 Å across the cell. The Zn and the H are 2.26 Å apart.", "largest_moments_μB": ["Zn 0.77"], "Bader_charges_e": ["Zn +0.55", "H +0.45"], "one_electron_levels_in_the_gap_eV": {"HSE06": ["0.29 (×2): up, filled, 84% on N, 12% on B", "0.91: up, filled, 81% on N, 12% on B", "1.33: up, filled, 76% on N, 16% on B, 6% on Zn", "3.29: up, filled, 76% on Zn, 17% on N, 7% on B", "0.30: down, filled, 86% on N, 12% on B", "0.37: down, filled, 80% on N, 14% on B, 7% on Zn", "0.95: down, filled, 82% on N, 13% on B", "1.40: down, filled, 75% on N, 15% on B, 7% on Zn", "5.32: down, empty, 58% on Zn, 23% on N, 18% on B"], "r²SCAN+rVV10 with spin–orbit coupling": ["0.29 (×2): filled", "0.37: filled", "0.45: filled", "0.96: filled", "1.00: filled", "1.49: filled", "1.58: filled", "2.94: filled", "4.59: empty"]}, "charge_correction_eV": 0.94, "nearest_atoms": ["Zn -0.15 0.09 2.09", "H 0.29 -0.17 -0.11", "N 1.17 -0.68 -0.03", "N -0.10 1.68 0.91", "N -1.50 -0.75 0.92", "B 1.10 -2.09 0.13", "B 2.35 0.09 0.13", "B 1.09 2.28 0.48", "B -1.43 -2.08 0.48", "B -1.35 2.27 0.66", "B -2.64 0.04 0.66", "N 2.34 1.53 0.26", "N -0.16 -2.80 0.27", "N -2.63 1.52 0.67"], "next_states_found": [{"higher_by_eV": {"HSE06": 1.41}, "net_spin_μB": 1, "structure": "One Zn lies 1.46 Å along the normal and 0.05 Å sideways from a site of B, with 1 H at 1.56 Å and 3 N at 1.96 and 2.06 (×2) Å. One H lies 3.01 Å from the sheet's middle plane, leaning from its nearest atom, with 1 Zn at 1.56 Å. The sheet bends by 0.8 Å across the cell. The Zn and the H are 1.56 Å apart."}]}, {"charge": -2, "method": "HSE06", "net_spin_μB": 0, "structure": "One Zn lies 1.39 Å along the normal from a site of B, with 1 H at 1.60 Å and 3 N at 1.99 Å. One H lies 2.99 Å from the sheet's middle plane, in line with a site of B along the normal, with 1 Zn at 1.60 Å. The sheet bends by 1.2 Å across the cell. The Zn and the H are 1.60 Å apart.", "Bader_charges_e": ["Zn +1.03", "H -0.53"], "one_electron_levels_in_the_gap_eV": {"HSE06": ["0.05: filled, 83% on N, 17% on B", "0.31: filled, 83% on N, 17% on B", "0.38 (×2): filled, 80% on N, 19% on B", "1.25 (×2): filled, 73% on N, 18% on B, 8% on Zn", "1.35: filled, 63% on N, 22% on H, 9% on B, 6% on Zn", "2.52 (×3): filled, 60% on N, 15% on H, 13% on B, 11% on Zn"], "r²SCAN+rVV10 with spin–orbit coupling": ["0.08 (×2): filled", "0.32 (×2): filled", "0.41 (×4): filled", "1.33 (×6): filled", "2.52 (×2): filled", "2.71 (×4): filled"]}, "charge_correction_eV": 3.84, "nearest_atoms": ["Zn 0.00 0.00 2.43", "H -0.01 0.00 4.03", "N 1.44 -0.83 1.33", "N -1.44 -0.83 1.32", "N 0.00 1.66 1.32", "B -2.51 -0.05 0.92", "B -1.22 2.20 0.93", "B -1.29 -2.16 0.93", "B 1.22 2.20 0.94", "B 1.30 -2.16 0.94", "B 2.52 -0.05 0.94"], "next_states_found": [{"higher_by_eV": {"HSE06": 1.39}, "net_spin_μB": 0, "structure": "One Zn lies 1.80 Å along the normal and 0.11 Å sideways from a site of B, with 2 N at 2.06 Å. From it, that site's other neighbours are 1 N at 2.80 Å. One H lies 0.35 Å along the normal and 0.50 Å sideways from a site of B, with 1 N at 1.02 Å. The sheet bends by 0.7 Å across the cell. The Zn and the H are 2.33 Å apart."}]}], "lowest_neutral_shapes_of_the_search": [{"method": "r²SCAN+rVV10, roughly, in the small cell", "above_the_lowest_eV": 0.0, "net_spin_μB": 0, "structure": "One Zn lies 1.06 Å along the normal and 0.10 Å sideways from a site of B, with 3 N at 1.82 (×2) and 2.10 Å. One H lies 0.90 Å along the normal and 0.64 Å sideways from a site of B, with 1 N at 1.01 Å. The sheet bends by 0.5 Å across the cell. The Zn and the H are 2.14 Å apart."}, {"method": "r²SCAN+rVV10, roughly, in the small cell", "above_the_lowest_eV": 0.43, "net_spin_μB": 0, "structure": "One Zn lies 0.88 Å along the normal and 0.05 Å sideways from a site of B, with 3 N at 1.82 (×2) and 1.90 Å. One H lies 1.61 Å from the sheet's middle plane, leaning from its nearest atom, with 1 N at 1.02 Å. The sheet bends by 0.8 Å across the cell. The Zn and the H are 2.49 Å apart."}, {"method": "r²SCAN+rVV10, roughly, in the small cell", "above_the_lowest_eV": 1.37, "net_spin_μB": 0, "structure": "One Zn lies 0.89 Å along the normal from a site of B, with 3 N at 1.82 and 1.84 (×2) Å. One H lies 1.18 Å from the sheet's middle plane, in line with a site of N along the normal, with 1 N at 1.03 Å. The sheet bends by 0.7 Å across the cell. The Zn and the H are 3.58 Å apart."}], "run_times": ["r²SCAN+rVV10 single point in our DFT code (50 atoms): 9 s on 4 vCPUs (AMD EPYC).", "r²SCAN+rVV10 rough relaxations of the search, up to eight in turn, in our DFT code, 18 runs (51 atoms): 29 to 1,223 s each on 4 vCPUs (AMD EPYC 9755).", "relaxations with a learned potential, and not DFT (51 atoms): 3 s on one shared H100.", "relaxations with the learned potential PET-MAD, and not DFT (51 atoms): 101 s on 16 vCPUs (Intel Xeon).", "r²SCAN+rVV10 single point in our DFT code, 6 runs (162 to 163 atoms): 28 to 127 s each on 16 vCPUs (AMD EPYC, AMD EPYC 9755, Intel Xeon 6975P-C).", "r²SCAN+rVV10 relaxation in our DFT code, 7 runs (163 atoms): 144 to 865 s each on 16 vCPUs (AMD EPYC 9755, Intel Xeon 6975P-C).", "HSE06 single point in our DFT code (162 atoms): 16 s on one H200.", "HSE06 relaxation in our DFT code, 10 runs (163 atoms): 23 to 104 s each on one H100.", "HSE06 search for a lower electronic state in our DFT code, 4 runs (163 atoms): 33 to 35 s each on one H100.", "r²SCAN+rVV10 search for a lower electronic state in our DFT code, 4 runs (163 atoms): 155 to 212 s each on 16 vCPUs (AMD EPYC 9755, Intel Xeon 6975P-C).", "screened hybrid single point in our DFT code (162 atoms): 33 s on one H200.", "screened hybrid single point with a search for a lower electronic state in our DFT code, 4 runs (163 atoms): 49 to 127 s each on one H100.", "rev-vdW-DF2 single point in our DFT code (162 atoms): 27 s on 16 vCPUs (AMD EPYC).", "rev-vdW-DF2 relaxation with a search for a lower electronic state in our DFT code, 4 runs (163 atoms): 143 to 389 s each on 16 vCPUs (AMD EPYC 9755, Intel Xeon 6975P-C).", "r²SCAN+rVV10 spin–orbit single point in our DFT code (162 atoms): 14 s on one H200.", "r²SCAN+rVV10 spin–orbit single point with a search for a lower electronic state in our DFT code, 4 runs (163 atoms): 15 to 33 s each on one H100."]}